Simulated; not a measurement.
{"material": "amorphous SiO₂/largely crystalline HfO₂ with an oxide layer of Ge, at 3.6×10¹⁴ cations/cm²", "family": "thinner and thicker dipole layers between amorphous silica and largely crystalline hafnia", "design": {"dopant": "Ge", "codopant": null, "share": 50, "cations": 4}, "added_cations_1e14_per_cm2": {"Ge": 3.63}, "method": "Learned potentials made this structure. NEP89 quenched the two films, and PET-MAD relaxed them, and then, with every mass set to 25 u, melted the middle of the stack at 5000 K, held it at 3200 K for 4.5 ps, cooled it to 1400 K in 9 ps and then to 100 K, and relaxed it. r²SCAN at 500 eV (PAW, Γ point, dipole correction) then relaxed it for up to 12 steps, towards 0.12 eV/Å. Atoms tagged 0 stayed where the potentials put them, and those tagged 2 moved as one body. The undoped stacks' and crystalline oxides' values were calculated beforehand in the DFT code, with the same PAW files. A threshold shift is the vacuum step of a blank, which is the same stack with a layer of HfO₂, less this stack's. The blank's layer has as many cations as this one. What HSE06 adds to the blank is taken from a blank with eight. No cell was tested for whether bonds still join the silica to the hafnia.", "check_against_measurements": "At this dose the method failed its check. With La, Al and Y, mean shifts from the blank were 0.165 V off, where predicting no shift gives 0.166, though the three came out in the measured order. From the stack with no layer, which wasn't the check's zero, they were 0.05 V off. The measured values were interpolated or scaled from other doses, and the other elements and quantities are unchecked at this one. No measured shift was compared for Ge.", "limits": "There is no silicon channel, gate metal or fixed charge, and the layer was put at the interface by hand. The potentials have no explicit long-range electrostatics. PET-MAD's energies favour large dipoles more than r²SCAN's do, so it probably exaggerates differences between layers. The slab's free faces can set its gap. The melt's height is fixed by an assumed volume for each oxide, which the added thickness mostly repeats.", "note": "This is one small glass. Its step scatters from glass to glass by 0.6 to 1.2 V, depending on the layer, so only the mean of many is a prediction. A state's shares are as the DFT code divides it among the atoms, and another division would give other shares.", "zero_of_the_shifts": "The blank only adds HfO₂ to HfO₂, which should shift nothing, yet its vacuum step lies 0.21 ± 0.05 V from that of the stack with no layer, for an unknown cause. So the zero of these shifts is unsure by about that much, and those from the blank were mostly more negative than the measured ones.", "threshold_shift_of_all_cells_V": {"mean": 0.013, "standard_error": 0.075, "cells": 125, "mean_from_the_stack_with_no_layer": 0.232}, "r2SCAN": {"vacuum_step_hafnia_less_silica_eV": -1.715, "slab_gap_eV": 3.97, "highest_filled_state_shares": {"O": 0.95, "Si": 0.03, "Hf": 0.02, "Ge": 0.0}, "lowest_empty_state_shares": {"O": 0.51, "Si": 0.01, "Hf": 0.37, "Ge": 0.11}, "threshold_shift_V": 0.324, "largest_force_left_eV_per_angstrom": 0.034, "dopants": {"Ge": {"effective_coordination_number": 4.35, "oxygen_bond_angstrom": 1.792, "share_of_its_oxygens_on_Si": 0.27, "share_of_its_oxygens_on_Hf": 0.73}}, "Si_O_Si_bridges": 41, "oxygens_on_one_Si": 14, "O_O_bonds": 0}, "structure_from_the_learned_potentials": {"cell_angstrom": [10.5, 10.5, 28.0], "elements": "O O O O O O O O O O Si O O Si O Si O Si Si Si O O Si O Si Si O O O O O O O O O Si Si Si Si O O O O Si Si Si Si O O O O O O Si O Si Si Si O Si Si O O O Si O O O O O O O O O Hf O O Hf O O O O Hf Hf O Hf Hf O O O O O O O Hf Hf Hf O O O Hf O O O O Hf O O O O O Hf Hf O O O O Hf O O O Hf Hf O O Hf Hf O O O Hf O Hf O O Hf Hf O Hf O Hf O O O Ge O Ge O O Ge O O O O O Ge", "tags": "111111010110011001101100110001111110100000001100101011010100010101000000212212122222111121121111122112211112221212222211212122112222211111212211111111111111", "positions_angstrom": [[10.352, 3.696, 13.386], [0.95, 9.612, 12.648], [9.521, 10.166, 10.864], [1.402, 0.382, 9.809], [9.958, 4.895, 11.039], [9.35, 0.823, 13.245], [4.453, 9.65, 6.821], [8.245, 3.518, 15.34], [8.537, 1.467, 6.372], [8.403, 7.01, 10.91], [2.812, 5.889, 11.859], [7.376, 3.233, 5.059], [0.946, 4.693, 7.061], [3.405, 5.834, 14.66], [5.88, 0.009, 10.576], [6.876, 3.673, 8.982], [5.668, 2.308, 6.584], [3.489, 0.688, 12.489], [1.724, 1.902, 10.273], [7.638, 4.477, 6.1], [7.528, 4.704, 10.031], [6.953, 2.125, 9.485], [7.037, 1.801, 5.844], [3.736, 7.984, 8.88], [6.759, 4.052, 15.68], [10.422, 10.288, 9.541], [4.227, 7.091, 6.473], [0.634, 2.072, 6.652], [2.06, 8.692, 6.954], [2.58, 9.08, 14.809], [3.722, 5.942, 10.48], [1.944, 4.512, 11.827], [5.741, 3.237, 14.721], [3.882, 5.794, 13.111], [6.572, 5.618, 15.587], [10.15, 5.696, 7.084], [8.003, 7.734, 12.337], [1.544, 3.213, 7.39], [5.978, 0.838, 9.231], [6.539, 0.26, 5.467], [0.088, 8.867, 8.786], [5.784, 6.479, 8.449], [7.687, 3.846, 7.598], [4.573, 2.698, 7.71], [5.519, 9.235, 11.486], [4.695, 6.943, 9.63], [0.469, 8.68, 7.204], [9.09, 5.178, 5.959], [5.468, 7.815, 10.728], [5.279, 3.87, 8.624], [3.079, 1.629, 11.196], [10.352, 9.984, 6.428], [0.548, 2.434, 11.255], [9.935, 10.062, 12.423], [9.738, 0.863, 8.559], [0.43, 3.924, 11.897], [5.798, 6.813, 6.842], [8.874, 5.637, 10.106], [4.536, 1.378, 8.666], [9.944, 0.983, 6.958], [3.575, 8.362, 7.291], [6.855, 8.914, 12.375], [6.461, 5.6, 6.013], [3.34, 4.359, 15.316], [6.073, 9.755, 6.684], [4.851, 1.252, 13.248], [9.519, 5.755, 8.578], [6.605, 8.215, 6.532], [3.15, 3.108, 7.049], [6.627, 10.364, 8.099], [1.504, 2.949, 8.978], [10.481, 7.232, 6.687], [4.737, 1.323, 21.124], [10.037, 7.02, 15.385], [1.235, 8.044, 22.513], [1.232, 9.298, 20.93], [8.595, 2.579, 18.451], [6.483, 5.46, 21.413], [0.195, 9.794, 15.233], [1.237, 6.573, 21.126], [6.483, 4.085, 22.883], [8.231, 9.3, 20.93], [9.984, 5.462, 21.413], [4.736, 2.793, 22.515], [8.291, 8.75, 16.679], [8.054, 6.956, 15.518], [0.072, 6.347, 17.436], [9.992, 5.309, 19.279], [8.234, 6.576, 21.123], [8.584, 0.974, 16.086], [1.941, 6.496, 14.751], [1.238, 4.047, 20.933], [3.402, 1.544, 15.752], [7.213, 10.424, 18.883], [0.892, 7.925, 13.793], [2.124, 3.314, 16.4], [4.912, 3.852, 18.776], [2.986, 1.645, 22.941], [2.984, 4.086, 22.892], [0.852, 4.599, 17.004], [1.454, 9.136, 18.746], [9.98, 1.647, 22.94], [2.986, 6.897, 22.941], [6.48, 5.031, 19.38], [2.056, 10.457, 17.008], [8.22, 8.685, 18.872], [6.581, 7.69, 18.974], [6.484, 9.337, 22.889], [8.235, 1.328, 21.115], [4.734, 6.575, 21.122], [2.884, 0.133, 19.32], [9.982, 0.21, 21.414], [4.57, 7.477, 19.002], [6.483, 6.894, 22.94], [9.984, 6.896, 22.939], [4.74, 9.3, 20.928], [4.732, 4.048, 20.932], [2.984, 0.211, 21.413], [0.83, 1.916, 15.547], [2.776, 7.899, 19.561], [1.233, 1.323, 21.13], [3.906, 0.752, 17.732], [4.736, 8.044, 22.513], [10.028, 10.238, 18.21], [2.985, 9.338, 22.882], [8.234, 2.794, 22.509], [8.309, 4.454, 18.749], [4.238, 6.882, 15.637], [8.234, 4.052, 20.927], [6.489, 1.644, 22.938], [8.234, 8.045, 22.514], [9.983, 4.088, 22.885], [6.487, 0.208, 21.413], [3.972, 5.61, 18.598], [3.22, 2.807, 17.994], [9.584, 2.291, 14.543], [7.198, 1.462, 17.664], [7.76, 6.732, 13.554], [1.234, 2.796, 22.518], [5.414, 1.803, 18.708], [2.985, 5.458, 21.418], [9.979, 9.338, 22.886], [10.179, 7.87, 18.822], [4.067, 9.672, 12.122], [1.822, 0.293, 15.209], [1.747, 7.074, 12.178], [3.14, 8.127, 16.2], [4.212, 8.897, 17.426], [9.323, 8.568, 12.93], [4.983, 1.701, 14.902], [2.309, 0.909, 13.59], [5.705, 0.804, 16.249], [6.432, 3.593, 17.247], [8.584, 5.9, 17.234], [1.691, 7.737, 17.168], [9.532, 10.076, 16.526]]}, "structure_after_r2SCAN": {"cell_angstrom": [10.5, 10.5, 28.0], "elements": "O O O O O O O O O O Si O O Si O Si O Si Si Si O O Si O Si Si O O O O O O O O O Si Si Si Si O O O O Si Si Si Si O O O O O O Si O Si Si Si O Si Si O O O Si O O O O O O O O O Hf O O Hf O O O O Hf Hf O Hf Hf O O O O O O O Hf Hf Hf O O O Hf O O O O Hf O O O O O Hf Hf O O O O Hf O O O Hf Hf O O Hf Hf O O O Hf O Hf O O Hf Hf O Hf O Hf O O O Ge O Ge O O Ge O O O O O Ge", "tags": "111111010110011001101100110001111110100000001100101011010100010101000000212212122222111121121111122112211112221212222211212122112222211111212211111111111111", "positions_angstrom": [[10.587, 3.733, 13.366], [1.116, 9.572, 12.543], [9.598, 10.174, 10.864], [1.454, 0.372, 9.744], [10.01, 4.839, 11.01], [9.582, 0.812, 13.237], [4.453, 9.65, 6.821], [8.536, 3.481, 15.249], [8.537, 1.467, 6.372], [8.506, 7.002, 10.886], [2.924, 5.803, 11.752], [7.376, 3.233, 5.059], [0.946, 4.693, 7.061], [3.696, 5.796, 14.514], [5.946, -0.02, 10.56], [6.876, 3.673, 8.982], [5.668, 2.308, 6.584], [3.646, 0.714, 12.39], [1.783, 1.879, 10.234], [7.638, 4.477, 6.1], [7.553, 4.694, 10.033], [6.949, 2.126, 9.486], [7.037, 1.801, 5.844], [3.736, 7.984, 8.88], [7.058, 4.043, 15.553], [10.46, 10.297, 9.52], [4.227, 7.091, 6.473], [0.634, 2.072, 6.652], [2.06, 8.692, 6.954], [2.925, 9.087, 14.671], [3.779, 5.87, 10.363], [2.052, 4.44, 11.686], [6.042, 3.291, 14.537], [4.052, 5.686, 12.942], [6.91, 5.613, 15.597], [10.15, 5.696, 7.084], [8.144, 7.732, 12.311], [1.544, 3.213, 7.39], [5.978, 0.838, 9.231], [6.539, 0.26, 5.467], [0.088, 8.867, 8.786], [5.784, 6.479, 8.449], [7.687, 3.846, 7.598], [4.573, 2.698, 7.71], [5.612, 9.201, 11.47], [4.715, 6.946, 9.604], [0.469, 8.68, 7.204], [9.09, 5.178, 5.959], [5.487, 7.784, 10.727], [5.279, 3.87, 8.624], [3.172, 1.621, 11.102], [10.352, 9.984, 6.428], [0.616, 2.378, 11.244], [10.098, 10.04, 12.39], [9.738, 0.863, 8.559], [0.535, 3.894, 11.83], [5.798, 6.813, 6.842], [8.915, 5.604, 10.102], [4.536, 1.378, 8.666], [9.944, 0.983, 6.958], [3.575, 8.362, 7.291], [6.956, 8.869, 12.344], [6.461, 5.6, 6.013], [3.648, 4.346, 15.216], [6.073, 9.755, 6.684], [5.034, 1.327, 13.064], [9.519, 5.755, 8.578], [6.605, 8.215, 6.532], [3.15, 3.108, 7.049], [6.627, 10.364, 8.099], [1.504, 2.949, 8.978], [10.481, 7.232, 6.687], [5.228, 1.306, 20.953], [10.363, 7.008, 15.232], [1.726, 8.027, 22.342], [1.724, 9.281, 20.759], [8.989, 2.568, 18.244], [6.975, 5.442, 21.242], [0.558, 9.75, 15.159], [1.728, 6.555, 20.954], [6.974, 4.068, 22.712], [8.722, 9.283, 20.759], [10.476, 5.444, 21.242], [5.228, 2.775, 22.344], [8.68, 8.735, 16.578], [8.384, 6.952, 15.441], [0.5, 6.337, 17.268], [10.465, 5.288, 19.12], [8.726, 6.558, 20.952], [8.962, 0.921, 15.989], [2.266, 6.514, 14.68], [1.729, 4.03, 20.762], [3.754, 1.538, 15.597], [7.646, 10.402, 18.729], [1.157, 7.912, 13.726], [2.479, 3.264, 16.311], [5.335, 3.807, 18.635], [3.478, 1.628, 22.77], [3.476, 4.069, 22.72], [1.203, 4.561, 16.856], [1.921, 9.109, 18.598], [10.471, 1.629, 22.769], [3.478, 6.879, 22.77], [6.941, 4.982, 19.204], [2.454, 10.446, 16.898], [8.663, 8.655, 18.755], [7.027, 7.664, 18.862], [6.975, 9.319, 22.718], [8.726, 1.311, 20.944], [5.226, 6.558, 20.951], [3.365, 0.096, 19.161], [10.474, 0.193, 21.243], [5.018, 7.435, 18.808], [6.975, 6.877, 22.769], [10.476, 6.879, 22.768], [5.232, 9.282, 20.757], [5.223, 4.03, 20.761], [3.476, 0.193, 21.242], [1.145, 1.888, 15.504], [3.269, 7.896, 19.419], [1.725, 1.306, 20.959], [4.328, 0.748, 17.558], [5.228, 8.027, 22.342], [10.459, 10.224, 18.122], [3.476, 9.32, 22.711], [8.726, 2.777, 22.338], [8.778, 4.438, 18.594], [4.615, 6.859, 15.387], [8.726, 4.035, 20.756], [6.98, 1.626, 22.767], [8.725, 8.028, 22.343], [10.474, 4.071, 22.714], [6.978, 0.19, 21.242], [4.384, 5.562, 18.489], [3.63, 2.781, 17.864], [9.904, 2.272, 14.494], [7.579, 1.445, 17.497], [7.951, 6.704, 13.513], [1.726, 2.779, 22.346], [5.812, 1.742, 18.566], [3.477, 5.441, 21.247], [10.471, 9.32, 22.714], [10.624, 7.844, 18.664], [4.18, 9.668, 12.118], [2.146, 0.272, 15.123], [1.884, 6.993, 12.104], [3.549, 8.105, 16.005], [4.653, 8.854, 17.213], [9.448, 8.582, 12.916], [5.307, 1.739, 14.711], [2.482, 0.916, 13.497], [6.094, 0.841, 16.03], [6.73, 3.512, 17.082], [9.011, 5.885, 17.103], [2.14, 7.708, 17.034], [9.923, 10.051, 16.454]]}, "run_times": ["melt and quench of 2 cells with the learned potential PET-MAD, 64 runs (156 atoms): 2,518 to 5,607 s each on 4 vCPUs (AMD EPYC, Intel Xeon).", "r²SCAN relaxation, 128 runs (156 atoms): 89 to 1,239 s each on 16 vCPUs (AMD EPYC, Intel Xeon).", "HSE06 single point, 3 runs (156 atoms): 444 to 1,556 s each on 16 vCPUs (AMD EPYC, Intel Xeon)."]}